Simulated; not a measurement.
{"property": "hyperfine couplings of a paramagnetic defect, as ESR and ENDOR would see them", "host": "germanium", "formula": "Ge", "defect": "a vacancy of Ge", "symbol": "v_Ge", "charge": -1, "spin_S": "1/2", "method": "Every coupling is calculated by DFT, and not measured, in the plane-wave PAW program VASP 6.6.1 (a patched build), with the tensors as in Szász, Hornos, Marsman and Gali (Phys. Rev. B 88, 075202). Each is under its method's name: the screened hybrid HSE06; DD-PBE0, an unscreened hybrid with a share of 1/ε∞ = 0.065 of exact exchange (with ε∞ from HSE06 in our DFT code); the meta-GGA r²SCAN; or the GGA PBEsol. With less exact exchange a trapped carrier tends to spread further. The cell has 216 sites, on the measured lattice (at 298 K, doi:10.1107/S0021889875010965), with one mean-value k-point, a cutoff of 280 eV and the PAW files Ge_GW. The starting structure and the spin came from an earlier search over sites, shapes and spins, in r²SCAN and HSE06 in our DFT code. HSE06 relaxed it at that spin, aiming at forces under 0.05 eV/Å. Each method was then made self-consistent at that one structure and spin, from HSE06's orbitals. To show the one k-point's error, which is probably smaller in the hybrids, PBEsol was also run on a 2×2×2 Monkhorst–Pack mesh. It leaves out the frozen core's polarisation at Ge. No quadrupole coupling is given for Ge, as the field gradient there depends too much on the PAW file or on spin–orbit coupling. The calculation is scalar-relativistic, with no spin–orbit coupling, and so has no g shift and no orbital term. It has no vibrations either. Nuclear spins, moments and abundances are from EasySpin's table, after Stone (IAEA INDC(NDS)-0658 and 0650).", "lab_check": "For nuclei other than transition-metal guests' own, the method passed its check against 73 measured couplings of 45 centres: HSE06's median error in a coupling's size was 7%, with 65 within 30%. DD-PBE0's was 7%, r²SCAN's 10% and PBEsol's 19%. HSE06's median error in 16 measured quadrupole couplings' sizes was 8%, and 58 of 71 centres had the point group of their source's model. Signs weren't checked, and many of the measured values were read from abstracts or from others' tables. Another 8 measured centres have no finished calculation.", "known_error": "In tests in HSE06 on a few centres, the largest coupling of the atom with the most spin changed by up to 7% in a cell twice as large (5 centres, in SiC, AlN, Si₃N₄ and HfO₂), by up to 3% with a higher cutoff and finer grids (9 centres), and by under 1% when relaxed further (10). In the first two of those tests, weaker couplings changed by up to 11% and 6%. All of those were at the Γ point. For five more centres in smaller cells of InGaZnO₄, In₂O₃ and ZnO, three of them at a mean-value point, the higher cutoff and finer grids changed none by over 4%. In narrower gaps the spin reaches further, and the errors are larger: for Se⁺ in Si, in PBEsol, 512 sites on a mesh changed the nearest Si's coupling by about 20%, and a weaker one by over a factor of two. Each PAW file was tested on a few small radicals or free ions, against all-electron X2C in PySCF in the same functional, with the coupling's operator by our own code. Each isotope below has VASP's error in a for the worst test with s-like spin, and for the worst with pure p or d spin, whose a comes from polarisation alone, where there was such a test. Those errors are percentages of the all-electron HSE06 value, and a positive one lies on the side away from zero. With p or d spin, much of r²SCAN's and PBEsol's difference from HSE06 in a is this error in the core's treatment, so b and the atoms' spins compare the functionals more fairly. The field gradients weren't tested in that way. Quadrupole couplings of B, Zn, Ga, Ge and In may be somewhat off. Searching 61 defects again, with three times the random moves, found a lower state at 7 of their 183 stable charges (4%).", "definitions": "Couplings are for H = S·A·I, with the state's whole spin S, and include the sign of the isotope's magnetic moment. The isotropic part a is the contact term. The axial part b is half of the dipolar principal value of largest size, so an axial tensor has a + 2b along its axis and a − b across it. At g = 2, 28.0 MHz splits a line by 1 mT. Vzz is the electric field gradient's principal value of largest size, and η is |Vxx − Vyy|/|Vzz|. In the methods other than HSE06, b and Vzz are from the principal values whose axes lie nearest to HSE06's. An atom's spin is the net spin, in electrons, of all the space that is nearer to it than to any other atom, so a vacancy's is shared among its neighbours. The parts by angular momentum are those within its PAW sphere, which misses much of a diffuse orbital and can take in some of a neighbour's. Places are in Å from the defect's middle. They and the axes are in the Cartesian frame of the primitive cell below. A small v is a vacancy.", "notes": ["Another state, with S = 3/2, was relaxed too, and in HSE06 lies 0.15 eV above this one.", "In HSE06 15% of the net spin lies on the half of the cell's atoms that are furthest from the defect and from its main spins, so its couplings probably depend on the cell's size.", "In PBEsol on the mesh most of the spin has spread or moved to other atoms than HSE06's, as when the level falls in a band, so the values there aren't of the same state.", "In PBEsol on the mesh a level is partly filled, or a filled one lies above an empty one, so there the state isn't a gapped ground state at this spin.", "In PBEsol the largest coupling of the atom with the most spin differs between the one k-point and the mesh by 63% of the larger, so the other methods' values may be rough too."], "structure_in_HSE06": {"in_words": "A 4-fold site of Ge is empty.", "atoms_as_element_x_y_z_spin": ["Ge 1.12 1.17 -1.12 0.01", "Ge 1.09 -1.31 1.12 0.03", "Ge -1.12 -1.31 -1.10 0.03", "Ge -1.25 1.27 1.24 0.30"]}, "spin_on_all_atoms_by_element": {"HSE06": {"Ge": 1.0}, "DD-PBE0": {"Ge": 1.0}, "r²SCAN": {"Ge": 1.0}, "PBEsol": {"Ge": 1.0}, "PBEsol on the mesh": {"Ge": 1.0}}, "isotopes": {"⁷³Ge": {"I": "9/2", "γ/2π_MHz/T": -1.49, "Q_barn": -0.19, "natural_abundance_percent": 7.73, "tests_on_radicals": {"with s-like spin": {"all_electron_a_in_HSE06_MHz": -209, "VASP's_error_percent": {"HSE06": 1, "r²SCAN": -2, "PBEsol": 1}}, "with pure p spin": {"all_electron_a_in_HSE06_MHz": -60.2, "VASP's_error_percent": {"HSE06": -3, "r²SCAN": -14, "PBEsol": 0}}, "VASP's_error_in_b_in_HSE06_percent": 1}}}, "about_the_shells": "No symmetry was imposed on the runs. The approximate point group has those of the crystal's operations that keep the nearby atoms within 0.07 Å (0.2 Å in a flexible network, if its bonds match), and the main spins and their couplings within 15%, in HSE06 or on a mesh if one was run. Spins and tensors are averaged over it, since the supercell and its k-point often have less symmetry than the defect. Where they split like nuclei by more than that, the group found is too low. A shell is the nuclei of one element that lie about as far from the defect's middle and whose principal values match within about 5% of the largest, by symmetry or by chance. Its values are their mean, and its place, neighbours and axis are those of one of them. Only the defect's own atoms, those with the most spin and the most strongly coupled are given, and none that lies nearly as close to the defect's image in the next cell. The values are for one frozen structure, whose spin can be gathered on fewer atoms than ESR finds. A real centre that hops or tunnels between like distortions shows their average, and one on another of the host's sites may differ.", "shells": [{"nucleus": "⁷³Ge", "count": 1, "role": "the one with the most spin in HSE06", "caution": "Some of these results are doubtful; see the notes after them.", "place_Å": "-1.25 1.27 1.25", "neighbours": "3 Ge at 2.49 Å", "spin_on_each_atom": {"HSE06": 0.299, "DD-PBE0": 0.216, "r²SCAN": 0.26, "PBEsol": 0.171, "PBEsol on the mesh": 0.069}, "spin_in_its_sphere_in_HSE06": {"s": 0.051, "p": 0.132, "d": -0.001}, "isotropic_a_MHz": {"HSE06": -181, "DD-PBE0": -134, "r²SCAN": -154, "PBEsol": -113, "PBEsol on the mesh": -42.2}, "axial_b_MHz": {"HSE06": -13.8, "DD-PBE0": -9.76, "r²SCAN": -12.3, "PBEsol": -7.51, "PBEsol on the mesh": -2.53}, "principal_values_in_HSE06_MHz": [-208, -167, -167], "axis_of_b_in_HSE06": "-0.55 0.62 0.55", "notes_on_the_results": {"caution": ["Between the one k-point and the mesh, PBEsol differs by over a third in this shell's largest hyperfine coupling, so every method is rough there."]}}, {"nucleus": "⁷³Ge", "count": 1, "caution": "Some of these results are doubtful; see the notes after them.", "place_Å": "1.12 1.17 -1.12", "from_the_nearest_atom_with_the_most_spin_Å": 3.35, "neighbours": "3 Ge at 2.51 to 2.53 Å", "spin_on_each_atom": {"HSE06": 0.015, "DD-PBE0": 0.01, "r²SCAN": 0.009, "PBEsol": 0.009, "PBEsol on the mesh": 0.077}, "spin_in_its_sphere_in_HSE06": {"s": 0.006, "p": -0.001, "d": 0.002}, "isotropic_a_MHz": {"HSE06": -22.1, "DD-PBE0": -9.43, "r²SCAN": -18.7, "PBEsol": -5.01, "PBEsol on the mesh": -80.6}, "axial_b_MHz": {"HSE06": 0.56, "DD-PBE0": 0.13, "r²SCAN": 0.53, "PBEsol": -0.03, "PBEsol on the mesh": 1.44}, "principal_values_in_HSE06_MHz": [-23.1, -22.4, -21.0], "axis_of_b_in_HSE06": "0.58 -0.56 -0.58", "notes_on_the_results": {"caution": ["Between the one k-point and the mesh, PBEsol differs by over a third in this shell's largest hyperfine coupling, so every method is rough there."]}}, {"nucleus": "⁷³Ge", "count": 2, "place_Å": "1.09 -1.31 1.12", "from_the_nearest_atom_with_the_most_spin_Å": 3.49, "neighbours": "3 Ge at 2.48 to 2.57 Å", "spin_on_each_atom": {"HSE06": 0.031, "DD-PBE0": 0.031, "r²SCAN": 0.028, "PBEsol": 0.031, "PBEsol on the mesh": 0.036}, "spin_in_its_sphere_in_HSE06": {"s": 0.005, "p": 0.009, "d": 0.002}, "isotropic_a_MHz": {"HSE06": -19.1, "DD-PBE0": -18.1, "r²SCAN": -19.5, "PBEsol": -17.1, "PBEsol on the mesh": -25.3}, "axial_b_MHz": {"HSE06": -1.28, "DD-PBE0": -1.28, "r²SCAN": -1.22, "PBEsol": -1.24, "PBEsol on the mesh": -1.26}, "principal_values_in_HSE06_MHz": [-21.7, -18.2, -17.4], "axis_of_b_in_HSE06": "-0.59 0.70 -0.41"}, {"nucleus": "⁷³Ge", "count": 1, "place_Å": "2.73 0.09 -2.73", "from_the_nearest_atom_with_the_most_spin_Å": 5.75, "neighbours": "4 Ge at 2.46 to 2.53 Å", "spin_on_each_atom": {"HSE06": 0.036, "DD-PBE0": 0.028, "r²SCAN": 0.034, "PBEsol": 0.023, "PBEsol on the mesh": 0.024}, "spin_in_its_sphere_in_HSE06": {"s": 0.005, "p": 0.018}, "isotropic_a_MHz": {"HSE06": -17.0, "DD-PBE0": -11.9, "r²SCAN": -16.1, "PBEsol": -10.2, "PBEsol on the mesh": -7.3}, "axial_b_MHz": {"HSE06": -1.99, "DD-PBE0": -1.59, "r²SCAN": -1.93, "PBEsol": -1.33, "PBEsol on the mesh": -0.98}, "principal_values_in_HSE06_MHz": [-21.0, -15.1, -15.0], "axis_of_b_in_HSE06": "-0.52 0.68 0.52"}, {"nucleus": "⁷³Ge", "count": 1, "caution": "Some of these results are doubtful; see the notes after them.", "place_Å": "-4.22 1.41 4.22", "from_the_nearest_atom_with_the_most_spin_Å": 4.21, "neighbours": "4 Ge at 2.45 to 2.47 Å", "spin_on_each_atom": {"HSE06": 0.036, "DD-PBE0": 0.03, "r²SCAN": 0.034, "PBEsol": 0.026, "PBEsol on the mesh": 0.013}, "spin_in_its_sphere_in_HSE06": {"s": 0.003, "p": 0.019, "d": 0.001}, "isotropic_a_MHz": {"HSE06": -9.55, "DD-PBE0": -7.01, "r²SCAN": -9.21, "PBEsol": -5.9, "PBEsol on the mesh": -2.24}, "axial_b_MHz": {"HSE06": -2.14, "DD-PBE0": -1.79, "r²SCAN": -2.06, "PBEsol": -1.52, "PBEsol on the mesh": -0.6}, "principal_values_in_HSE06_MHz": [-13.8, -7.49, -7.32], "axis_of_b_in_HSE06": "-0.53 0.66 0.53", "notes_on_the_results": {"caution": ["Between the one k-point and the mesh, PBEsol differs by over a third in this shell's largest hyperfine coupling, so every method is rough there."]}}, {"nucleus": "⁷³Ge", "count": 1, "place_Å": "-2.77 0.04 2.77", "from_the_nearest_atom_with_the_most_spin_Å": 2.49, "neighbours": "4 Ge at 2.45 to 2.49 Å", "spin_on_each_atom": {"HSE06": 0.034, "DD-PBE0": 0.025, "r²SCAN": 0.027, "PBEsol": 0.021, "PBEsol on the mesh": 0.023}, "spin_in_its_sphere_in_HSE06": {"s": 0.003, "p": 0.011, "d": 0.003}, "isotropic_a_MHz": {"HSE06": -8.75, "DD-PBE0": -6.61, "r²SCAN": -8.75, "PBEsol": -5.26, "PBEsol on the mesh": -4.76}, "axial_b_MHz": {"HSE06": -1.51, "DD-PBE0": -0.99, "r²SCAN": -1.2, "PBEsol": -0.76, "PBEsol on the mesh": -1.14}, "principal_values_in_HSE06_MHz": [-11.8, -7.64, -6.85], "axis_of_b_in_HSE06": "0.65 0.40 -0.65"}, {"nucleus": "⁷³Ge", "count": 2, "caution": "Some of these results are doubtful; see the notes after them.", "place_Å": "-4.22 4.23 1.42", "from_the_nearest_atom_with_the_most_spin_Å": 4.2, "neighbours": "4 Ge at 2.45 to 2.47 Å", "spin_on_each_atom": {"HSE06": 0.036, "DD-PBE0": 0.033, "r²SCAN": 0.035, "PBEsol": 0.03, "PBEsol on the mesh": 0.011}, "spin_in_its_sphere_in_HSE06": {"s": 0.002, "p": 0.021, "d": 0.001}, "isotropic_a_MHz": {"HSE06": -6.86, "DD-PBE0": -5.79, "r²SCAN": -7.34, "PBEsol": -6.17, "PBEsol on the mesh": -1.79}, "axial_b_MHz": {"HSE06": -2.34, "DD-PBE0": -2.08, "r²SCAN": -2.28, "PBEsol": -1.84, "PBEsol on the mesh": -0.51}, "principal_values_in_HSE06_MHz": [-11.5, -4.65, -4.4], "axis_of_b_in_HSE06": "-0.57 0.66 0.49", "notes_on_the_results": {"caution": ["Between the one k-point and the mesh, PBEsol differs by over a third in this shell's largest hyperfine coupling, so every method is rough there."]}}, {"nucleus": "⁷³Ge", "count": 2, "caution": "Some of these results are doubtful; see the notes after them.", "place_Å": "-2.77 2.81 0.02", "from_the_nearest_atom_with_the_most_spin_Å": 2.49, "neighbours": "4 Ge at 2.45 to 2.49 Å", "spin_on_each_atom": {"HSE06": 0.043, "DD-PBE0": 0.038, "r²SCAN": 0.037, "PBEsol": 0.034, "PBEsol on the mesh": 0.013}, "spin_in_its_sphere_in_HSE06": {"s": 0.002, "p": 0.018, "d": 0.003}, "isotropic_a_MHz": {"HSE06": -5.54, "DD-PBE0": -6.31, "r²SCAN": -6.95, "PBEsol": -7.4, "PBEsol on the mesh": -1.85}, "axial_b_MHz": {"HSE06": -2.27, "DD-PBE0": -1.94, "r²SCAN": -2.1, "PBEsol": -1.69, "PBEsol on the mesh": -0.43}, "principal_values_in_HSE06_MHz": [-10.1, -3.66, -2.87], "axis_of_b_in_HSE06": "-0.61 0.71 -0.36", "notes_on_the_results": {"caution": ["Between the one k-point and the mesh, PBEsol differs by over a third in this shell's largest hyperfine coupling, so every method is rough there."]}}], "agreement_between_methods": {"about": "Each is against HSE06. The overlap is 1 − Σ|s − s′|/Σ(|s| + |s′|) over all atoms, and is 1 where their spins are the same. The counts and the mean are over the shells above that have a principal value of 5 MHz or more in HSE06, and the mean is of the changes' sizes, in the principal value whose axis lies nearest to that of HSE06's largest.", "DD-PBE0": {"overlap_of_the_atoms'_spins": 0.86, "shells_with_the_same_sign_of_a": "8 of 8", "same_strongest_shell": true, "mean_change_in_the_largest_principal_value_percent": 23}, "r²SCAN": {"overlap_of_the_atoms'_spins": 0.92, "shells_with_the_same_sign_of_a": "8 of 8", "same_strongest_shell": true, "mean_change_in_the_largest_principal_value_percent": 7}, "PBEsol": {"overlap_of_the_atoms'_spins": 0.78, "shells_with_the_same_sign_of_a": "8 of 8", "same_strongest_shell": true, "mean_change_in_the_largest_principal_value_percent": 33}}, "host_crystal": {"space_group": "Fd-3m", "primitive_cell_Å": ["0.0000 2.8289 -2.8289", "-2.8285 -2.8288 0.0000", "0.0000 2.8289 2.8289"], "supercell_matrix": [[3, 6, 3], [3, 0, 3], [3, 0, -3]], "nearest_image_Å": 17}, "run_times": ["a rough start in PBEsol or PBEsol+U, an HSE06 relaxation, and the couplings in HSE06 and then in the three other methods, and in PBEsol on a mesh, in VASP (215 atoms): 6,767 s on 32 vCPUs (AMD EPYC).", "a rough start in PBEsol or PBEsol+U and an HSE06 relaxation of the other state, in VASP (215 atoms): 2,931 s on 32 vCPUs (AMD EPYC)."]}